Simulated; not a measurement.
{"material": "amorphous P₁₀Te₆₄Se₂₆", "nominal_atomic_percent": {"P": 10.0, "Se": 26.0, "Te": 64.0}, "how_its_cells_were_made": "A learned potential (a NEP) cooled 6 melts of about 100 atoms (starting temperature 1200 K) at 0.7 K/ps, under 0.3 GPa, and another, PET-MAD, annealed them. VASP, in r²SCAN+rVV10 without spin, then relaxed each glass's atoms and volume at 0 K. The melts were cooled under a load, which was chosen to bring six trial glasses near their measured densities. So fast a quench leaves more disorder than a real glass has, and the composition may really crystallise or unmix.", "cells": 6, "density": {"method": "The volume that VASP's r²SCAN+rVV10 gave after the learned potential's quench.", "known_error": "It was about 4% under the measured density in 32 chalcogenide glasses and films.", "g_per_cm3": 5.15}, "thermal_conductivity": {"method": "Calculated by the harmonic theory of Allen and Feldman, in r²SCAN+rVV10 without spin, by our plane-wave PAW DFT code. That relaxed each cell's atoms again at its volume, to 0.003 eV/Å, and found its force constants by perturbation theory, at 300 eV and Γ. They were interpolated to 4×4×4 wavevectors, with the long-ranged forces of the Born charges. Those forces are left out in cells 3, 5 and 6, where the filled and empty levels at that k-point, which may be a defect's, lie within 0.5 eV, and the levels there are smeared by 0.05 eV. A mode's diffusivity sums its couplings to the others by the heat flux, and we gave that sum's delta function a Gaussian's standard deviation of 0.28 to 0.29 meV, which is four spacings of the lower half of the modes. The modes have Bose–Einstein statistics, and the structure is frozen at every temperature. Anharmonicity, the long free paths of sound waves, any electrons' heat and a film's interfaces are left out.", "known_error": "It usually reads low, and it failed its check on changes. For about 35 chalcogenide glasses and films at room temperature, it gave a median of about 0.75 of the measured value, and 0.6 to 1.15 for eight in ten. Most bulk selenides read about 0.7, as did Ge₂Sb₂Te₅, the best-measured film, while one laboratory's films and two Te-rich glasses mostly read high. It followed the changes among bulk Ge–Ga–Se glasses, but among like tellurides it did worse than assuming none. Other temperatures are unchecked, and many such glasses soften or crystallise below 600 K.", "numerical_tests": "In tests on about ten chalcogenide cells, another k-point moved the value at 300 K by up to 4%, and the recommended 500 eV by about 1% at most. Leaving out the Born charges' forces lowered it by 2 to 6%. VASP's force constants, with our own sum, gave 7% more in one cell. Twice the atoms moved GeSe₂'s by −1 ± 3%.", "cautions": ["Some of these results are doubtful; see the notes after them."], "at_300_k_w_per_m_k": 0.135, "its_standard_error_over_the_cells": 0.002, "by_cell_at_300_k_w_per_m_k": {"1": 0.133, "2": 0.141, "3": 0.136, "4": 0.132, "5": 0.13, "6": 0.14}, "thermal_diffusivity_at_300_k_mm2_per_s": 0.115, "by_temperature_w_per_m_k": {"100 K": 0.128, "150 K": 0.132, "200 K": 0.134, "250 K": 0.135, "300 K": 0.135, "400 K": 0.136, "500 K": 0.136, "600 K": 0.136}, "notes_on_the_results": {"cautions": ["In cells 1, 2, 3 and 4, some interpolated modes away from Γ are imaginary, and are left out."]}}, "minimum_thermal_conductivity": {"method": "Cahill and Pohl's formula, for comparison, with the speeds of sound from Voigt's averages of VASP's r²SCAN+rVV10 elastic constants. For those a learned potential proposed how the ions follow a strain.", "known_error": "It reads high. For about 35 chalcogenides, the value at 300 K was a median 1.3 times the measured one, and 1.1 to 2.1 for eight in ten. Such cells' Young's moduli average about 14% under the measured ones, so the speeds are probably a little low.", "longitudinal_and_transverse_speeds_km_per_s": [2.15, 1.14], "at_300_k_w_per_m_k": 0.23, "at_high_temperature_w_per_m_k": 0.23}, "thermodynamics": {"method": "Our harmonic sums over the same r²SCAN+rVV10 modes of our DFT code, at constant volume.", "known_error": "They weren't checked against measurements. They leave out anharmonicity, expansion, the glass transition and the configurational entropy.", "heat_capacity_j_per_g_k": {"100 K": 0.185, "150 K": 0.207, "200 K": 0.218, "250 K": 0.224, "300 K": 0.228, "400 K": 0.231, "500 K": 0.233, "600 K": 0.234}, "vibrational_entropy_at_300_k_j_per_k_and_mole_of_atoms": 47.6, "zero_point_energy_mev_per_atom": 21.5}, "vibrations": {"method": "Our sums over the same harmonic r²SCAN+rVV10 modes and Allen–Feldman diffusivities of our DFT code, with the cells pooled. A participation ratio is 1 where all atoms share a mode's energy equally.", "known_error": "They weren't checked against measurements. In four cells of various glasses, VASP's wavenumbers agreed within about 5 cm⁻¹ (root mean square). So small a cell describes the lowest band poorly, and overstates a localised mode's participation ratio.", "columns": ["per cent of the modes", "their mean diffusivity in mm²/s", "per cent of the conductivity at 300 K", "their mean participation ratio at Γ", "per cent of the infrared intensity at Γ, by the Born charges of cells 1, 2 and 4"], "by_wavenumber_per_cm": {"0 to 50": [24.4, 0.262, 57.6, 0.45, 10.5], "50 to 100": [32.1, 0.118, 33.9, 0.38, 22.5], "100 to 150": [16.6, 0.04, 5.9, 0.17, 23.7], "150 to 200": [14.4, 0.019, 2.4, 0.11, 12.2], "200 to 250": [3.3, 0.003, 0.1, 0.04, 2.3], "250 to 300": [1.4, 0.001, 0.0, 0.03, 1.5], "300 to 350": [3.2, 0.003, 0.1, 0.03, 6.3], "350 to 400": [2.6, 0.002, 0.0, 0.03, 6.4], "400 to 450": [1.4, 0.002, 0.0, 0.02, 9.7], "450 to 500": [0.4, 0.002, 0.0, 0.02, 4.9]}}, "dielectric_response": {"method": "Perturbation theory in r²SCAN+rVV10 by our DFT code, on one shifted k-point, with the ions' part from the harmonic modes at Γ. One soft mode can dominate that part in a cell, so these are medians over cells 1, 2 and 4.", "known_error": "These weren't checked against measurements, and defect levels in a quenched cell's gap can inflate them. In 99 chalcogenide cells the electronic constant was a median 6% above that of a method in VASP, and the static one 9%. In cells 1, 2 and 4, the program warned that the k-points may be too few for this response.", "electronic_dielectric_constant": 15.7, "static_dielectric_constant": 36.3, "mean_born_charges_e": {"P": 1.28, "Se": -1.37, "Te": 0.37}}, "run_times": ["r²SCAN+rVV10 relaxation, perturbation theory with a field and Allen–Feldman sums in our DFT code, 3 runs (100 atoms): 2,765 to 3,175 s each on 16 vCPUs (AMD EPYC).", "r²SCAN+rVV10 relaxation, perturbation theory and Allen–Feldman sums in our DFT code, 3 runs (100 atoms): 2,980 to 3,391 s each on 16 vCPUs (AMD EPYC)."]}